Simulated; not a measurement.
{"formula": "Ca2PtCu3Sn4", "space_group": "P-4m2", "property": "optical response and colour of a metal", "method": {"name": "r²SCAN", "program": "dft", "known_error": "In our tests on 21 metals, its reflectance near 633 nm missed the measured one by 4 percentage points in the median, but by 19 to 28 in copper, TiN and AuAl₂, and in an earlier test by 38 in VN."}, "notes": ["The spectrum is that of independent particles, without local fields or spin–orbit coupling. The free electrons' damping isn't calculated, but taken as 0.1 eV. The transitions between bands are smeared by 0.1 eV, and their lifetimes, which would smooth peaks and dips, are left out.", "A reflectance is a flat surface's at normal incidence, and the colour is that of its mirror reflection in daylight. They and ε are means over polarisations. The film is free-standing and has that mean ε, and the sunlight is AM1.5G. The sphere is far smaller than the wavelength, and a value for a range is a mean over photon energy. The dip is the lowest clear local minimum from 390 to 750 nm, and its place is only rough.", "r²SCAN puts the filled d bands of Cu too high, so any transitions from them begin too low, in a true metal by some tenths of an eV.", "The lowest plasmon is taken as the first energy at which ε₁ rises through zero with an ε₂ under 2, or under 5 if that zero is sharp. The strongest peak of energy loss can lie far higher. Over 8 eV ε₁ often grazes zero, so the plasmon can be many eV wide, and another zero could have counted. Its energy hasn't been tested against measurement."], "values": {"unscreened_plasma_energy_of_free_electrons_eV": 5.52, "least_unscreened_plasma_energy_over_polarisations_eV": 3.96, "polarisation_of_plasmon_and_onset": "across c", "lowest_plasmon_eV": 12.38, "interband_onset_eV": null, "reflectance_percent": {"450 nm": 45, "550 nm": 50, "633 nm": 65, "650 nm": 67}, "permittivity_at_633_nm": {"ε1": -8.9, "ε2": 9.9}, "dip_in_reflectance": {"wavelength_nm": 520, "reflectance_percent": 42}, "interband_ε2": {"0.5 eV": 63, "0.75 eV": 45, "1 eV": 24, "1.25 eV": 28, "1.5 eV": 19, "2 eV": 9.2, "3 eV": 10, "5 eV": 6.6}, "plasmonic_quality_−ε1/ε2_at_633_nm": 0.9, "colour_CIELAB": {"L*": 78, "a*": 11, "b*": 8, "C*": 14}, "sunlight_absorbed_by_an_opaque_piece_percent": 34, "daylight_through_a_10_nm_film_percent": 43, "width_of_hyperbolic_range_eV": 0.0, "absorption_of_a_small_sphere_in_water_um2_per_um3": {"400 to 700 nm": 24, "700 to 1350 nm": 4.7}, "mean_interband_ε2_from_800_to_2500_nm": 34}, "structure": {"cell": {"a": 4.482, "c": 10.668}, "sites": [["Ca", "2g", 0, 0.5, 0.2384], ["Pt", "1a", 0, 0, 0], ["Cu", "1b", 0.5, 0.5, 0], ["Cu", "2g", 0, 0.5, 0.6336], ["Sn", "1c", 0.5, 0.5, 0.5], ["Sn", "1d", 0, 0, 0.5], ["Sn", "2g", 0, 0.5, 0.8701]], "relaxed_in": "r²SCAN", "starting_structure": "a calculated one from the Alexandria database"}, "ground_state": {"method": "r²SCAN", "program": "dft", "energy_above_hull_meV_per_atom": 62, "magnetic_order": "none"}, "notes_on_the_results": {"notes": ["The free electrons' plasma energy is 5.52 eV (6.2 across c and 4.0 along c). The plasmon is given for light polarised across c, where the crystal conducts best. With the transitions between bands, the lowest plasmon lies at 12.38 eV, where that polarisation's ε₁ rises through zero and ε₂, with the free electrons' part, is 0.72.", "Up to 8 eV, the mean ε₂ of the transitions between bands has a local peak of 10 at 3.0 eV. For light polarised across c, the ε₂ of the transitions between bands is already over 1 at 0.3 eV, the lowest energy that is looked at, so no onset is given. A clear window, in which it stays under 1 just above the plasmon, is looked for only where the plasmon lies under 5 eV.", "At 633 nm, depending on the polarisation, it reflects 67% across c and 61% along c, a contrast of 6 points.", "Between 0.5 and 5 eV, a small sphere of it in water absorbs with its most prominent peak at 2.26 eV, where its cross-section for each volume is 31 μm² per μm³ and ε is −2.1 + 6.1i for the polarisation that absorbs most. By 5 eV that cross-section has risen further, to 80. The sphere's plasmon needs ε₁ near −3.5 and a small ε₂.", "From 2.39 eV to 3.55 eV, ε₁ is negative for one polarisation and positive for another. But to count as hyperbolic it has to be larger in size than ε₂ in both, and no such range is 0.05 eV wide. Within that stretch it comes nearest at 3.05 eV, where ε is −3.6 + 10i across c and 3.7 + 11i along c."]}, "run_times": {"this_property": ["r²SCAN single point with independent-particle optics (10 atoms, 294 k-points, 147-point k-mesh for the optics, 154 bands, k·p interpolation between the k-points): 1.9 min on 4 vCPUs (AMD EPYC)."]}}